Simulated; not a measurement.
{"fragment": "Al(N(CH3)2)(CH3)2", "formula": "AlC4H12N", "face": "Mo(321)", "about": "Part of a network of reactions for the thermal atomic layer deposition of Mo on itself. The slab was cut from the crystal at rev-vdW-DF2's lattice (a = 3.149 Å), and is 8.2 Å thick, with its lowest 45% of atoms held. It has narrow (110) terraces, between close-packed steps. In rev-vdW-DF2's tests of this slab with Cl, CO and an adatom, a finer k-mesh than the energies' moved an energy of adsorption by up to 0.02 eV (0.9%), a wider cell (where the site was the same) by 0.010 eV (0.5%), and more held layers by 0.007 eV (0.4%), where the percentages are of those energies' mean size.", "method": "Plane-wave PAW DFT. rev-vdW-DF2 made the structures and vibrations, from starts that learned potentials proposed, and r²SCAN+rVV10, optB88-vdW and RPBE are single points on those structures. optB88-vdW is close kin to rev-vdW-DF2, so their agreement shows little, and RPBE has no dispersion, so it binds large fragments too weakly. A star marks what is adsorbed. Each fragment is alone in its cell on a clean face, where a film that grows is crowded and rough. Energies are electronic, with no zero-point energy unless they say so. The slab is Mo66, with its lowest 30 atoms held, in a cell of 1.11 nm² by 25 Å, with a dipole correction. Its k-mesh is 2×2 shifted for structures and 3×3 for energies, which are extrapolated from a Gaussian smearing of 0.2 eV. Each energy had a search for lower electronic states. rev-vdW-DF2's also tested for a magnet, and the other methods have spin only where it found one. Free molecules and solids were relaxed in rev-vdW-DF2 too, in cells and meshes of their own, and each method has one cutoff for them and the slab. Atoms count as bonded within 1.22 times the sum of their covalent radii plus 0.1 Å, and hollows of different stacking aren't told apart. Wavenumbers are with the slab held still, so by the reduced mass the stretch of a bond to one of its atoms is too low, by up to about half where that atom is much the lighter.", "search": "The learned potential PET-MAD relaxed 112 starts, which were made by docking it at random sites. It then tried 96 changes to the lowest. Another learned potential relaxed 144 more starts. DFT relaxed 5 of the proposed structures.", "known_errors": ["Against 9 binding energies of H, O and small molecules on Ru, Rh and Ir, derived from measurements, the mean absolute error was 0.33 eV (29% of the mean size) in rev-vdW-DF2, 0.49 (43%) in r²SCAN+rVV10, 0.33 (29%) in optB88-vdW and 0.29 (25%) in RPBE. In rev-vdW-DF2, all of them were too strong. RPBE's error is mostly that of NH₃ and two alkanes, which it binds too weakly or not at all. In rev-vdW-DF2, 7 differences between them of over 0.2 eV (0.61 on average) were 25% off, and 100% had the right sign. So rev-vdW-DF2 missed our pass mark (0.2 eV and 25%, with differences under 50% off and 85% right in sign). Trends between faces are barely tested. No measured case had a halogen, a precursor or a large ligand, or was on Mo or a compound.", "In all 26 whole reactions that were checked against tabulated enthalpies (of metal halides, carbonyls and RuO₄), all four methods put the way from the gaseous precursor to the film too far uphill, by a mean 1.6 to 1.9 eV a molecule (47% to 57% of the mean size). Their spread doesn't show this error, and how it's shared among the steps is unknown.", "A random 75 early fragments were searched again, about three times as hard and from another seed. In rev-vdW-DF2 that found a state over 0.1 eV lower (3% of a mean formation energy) in 6 of them, by at most 0.8 eV. The larger ones among them had had about 50 to 65 starts on PET-MAD, where later ones have 112."], "first_starts_that_became_something_else_on_PET-MAD": {"Al(N(CH3)2)(CH3)* + CH3*": 7, "Al(CH3)2* + N(CH3)2*": 1}, "adsorption_energy_eV": {"reaction": "Al(N(CH3)2)(CH3)2(g) → Al(N(CH3)2)(CH3)2*", "rev-vdW-DF2": -3.02, "r²SCAN+rVV10": -3.43, "optB88-vdW": -2.97, "RPBE": -1.5, "range": "1.93 eV, 71% of their mean size (0.46 eV without RPBE)", "signs": "agree"}, "formation_energy_eV": {"reaction": "Al(solid) + 4 CH4(g) + NH3(g) → Al(N(CH3)2)(CH3)2* + 3.5 H2(g)", "rev-vdW-DF2": -0.18, "r²SCAN+rVV10": -0.22, "optB88-vdW": -0.37, "RPBE": 1.89, "range": "2.26 eV, 340% of their mean size (0.19 eV without RPBE)", "signs": "differ, but only by RPBE's"}, "desorption": {"about": "Whole, by detailed balance with an ideal gas, assuming that every collision sticks with no barrier, on 15 sites a nm². It may react sooner. The adsorbate's atoms vibrate harmonically on a rigid slab, with imaginary modes and those under 50 cm⁻¹ raised to that, which understates the entropy of what is loosely bound.", "°C": [200, 300, 400], "rev-vdW-DF2_zero_point_change_on_adsorbing_eV": -0.0, "free_energy_of_adsorption_at_10_Pa_eV": {"rev-vdW-DF2": [-1.53, -1.23, -0.92], "r²SCAN+rVV10": [-1.95, -1.64, -1.33], "optB88-vdW": [-1.48, -1.18, -0.87], "RPBE": [-0.01, 0.29, 0.6]}, "log10_rate_constant_per_s": {"rev-vdW-DF2": [-12.4, -6.9, -3.1], "r²SCAN+rVV10": [-16.8, -10.5, -6.2], "optB88-vdW": [-11.9, -6.5, -2.7], "RPBE": [3.7, 6.4, 8.3], "range": [20.5, 16.9, 14.5], "range_without_RPBE": [4.9, 4.0, 3.5]}}, "in_rev-vdW-DF2": {"bonded": "Al to 3 Mo; C to 1 Mo; N to 1 Mo", "bonds_to_the_slab_Å": {"Al1–Mo(s)": [2.78, 2.78, 2.84], "C6–Mo(s)": [2.3], "N14–Mo(s)": [2.15]}, "own_bonds_Å": {"Al1–C2": 1.99, "Al1–C6": 2.2, "Al1–N14": 2.05, "C10–N14": 1.47, "N14–C15": 1.48}, "bader_charge_e": -0.27, "bader_charges_e": {"Al1": 1.81, "C2": -0.7, "C6": -0.67, "C10": 0.3, "N14": -1.28, "C15": 0.3}, "work_function_eV": {"clean": 4.45, "with_it": 3.9}, "d_band_centre_of_the_bonded_atoms_when_clean_eV": -0.18, "largest_move_of_a_slab_atom_Å": 0.13, "wavenumbers_cm-1": "72 84 88 121 142 149 166 178 183 202 245 262 275 290 295 310 380 397 475 534 590 601 636 659 887 1021 1065 1102 1115 1164 1177 1199 1339 1380 1383 1387 1393 1403 1406 1426 1434 1445 2770 2780 2879 2893 2899 2933 2944 2963 2964 2985 2986 2989", "poses_and_their_eV_above_it_on_the_structures_mesh": [["Al to 3 Mo; C to 1 Mo; N to 1 Mo", 0.0], ["Al to 5 Mo; C to 1 Mo (×2); H to 1 Mo; N to 1 Mo", 0.07]], "structure_Å": "Al1 0.00 0.00 1.39; C2 1.16 1.03 2.63; H3 1.02 2.11 2.53; H4 0.95 0.75 3.68; H5 2.23 0.82 2.44; C6 0.24 -2.00 2.28; H7 -0.32 -2.97 2.31; H8 -0.12 -1.48 3.19; H9 1.31 -2.21 2.43; C10 -2.16 1.69 2.40; H11 -1.66 2.37 1.69; H12 -3.25 1.94 2.38; H13 -1.79 1.89 3.42; N14 -1.93 0.29 2.02; C15 -2.53 -0.59 3.04; H16 -2.02 -0.48 4.02; H17 -2.48 -1.64 2.74; H18 -3.60 -0.33 3.18; Mo(s) -0.38 0.22 -1.42; Mo(s) -2.40 -0.53 0.08; Mo(s) -0.32 -2.44 0.09"}, "doubts": ["Some of these results are doubtful; see the notes after them."], "notes_on_the_results": {"doubts": ["In DFT 2 of its 5 starts didn't stay whole, and the lowest of those became Al(N(CH3)2)(CH3)* + CH3*, so this minimum may be a high and short-lived one, whose energy is no guide to how strongly the face binds it."]}, "run_times": ["a search for a fragment's poses with the learned potential PET-MAD (84 atoms): 1,214 s on 16 vCPUs (Intel Xeon).", "relaxations with a learned potential, and not DFT (84 atoms): 17 s on one shared H100.", "rev-vdW-DF2 relaxation of a slab, 6 runs (66 to 84 atoms): 29 to 506 s each on 16 vCPUs (AMD EPYC, Intel Xeon).", "rev-vdW-DF2 single point on a slab, with a search for lower electronic states, 4 runs (66 to 84 atoms): 16 to 1,347 s each on 16 vCPUs (AMD EPYC, Intel Xeon).", "r²SCAN+rVV10 single point on a slab, with a search for lower electronic states, 2 runs (66 to 84 atoms): 117 to 685 s each on 16 vCPUs (AMD EPYC, Intel Xeon).", "optB88-vdW single point on a slab, with a search for lower electronic states, 2 runs (66 to 84 atoms): 36 to 61 s each on 16 vCPUs (AMD EPYC).", "RPBE single point on a slab, with a search for lower electronic states, 2 runs (66 to 84 atoms): 34 to 52 s each on 16 vCPUs (AMD EPYC).", "rev-vdW-DF2 force constants of an adsorbate by finite differences in the DFT code, 3 runs (84 atoms): 518 to 2,527 s each on 16 vCPUs (AMD EPYC, Intel Xeon)."]}